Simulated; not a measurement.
{"formula": "KSbS2", "space_group": "C2/c", "property": "Bader charges", "method": {"name": "r²SCAN+rVV10, with Bader's analysis of the density", "program": "our DFT code", "known_error": "In our tests on over 100 crystals, our DFT code's and VASP's mean charges of an element differed by 0.01 e in the median, and by about 0.3 e at most, in perchlorates, where our DFT code's match a calculation with all the electrons."}, "notes": ["A Bader charge is not an oxidation state: in a salt it's usually smaller, and in an alloy it also counts how the atoms share the space.", "Our own script averages the atoms' charges, and gives any maximum of the density on a bond between two like atoms of a non-metal or metalloid to those atoms.", "The values leave out spin–orbit coupling.", "The remaining notes are on the crystal's structure and ground state.", "The gap in r²SCAN+rVV10 is typically 20 to 30% too narrow, by our tests."], "structure": {"cell": {"a": 8.845, "b": 8.908, "c": 6.871, "beta": 122.15}, "sites": [["K", "4e", 0, 0.14, 0.25], ["Sb", "4e", 0, 0.5962, 0.25], ["S", "8f", 0.2037, 0.425, 0.2235]], "relaxed_in": "r²SCAN+rVV10", "starting_structure": "a calculated one from the Materials Project"}, "values": {"mean_charges_e": {"K": 0.82, "Sb": 1.2, "S": -1.01}, "mean_basin_volumes_Å3": {"K": 21.1, "Sb": 27.2, "S": 33.1}}, "ground_state": {"method": "r²SCAN+rVV10", "program": "our DFT code", "energy_above_hull_meV_per_atom": 0, "magnetic_order": "none"}, "run_times": {"this_property": ["Our DFT code, r²SCAN+rVV10 single point with Bader charges (8 atoms, 175 k-points): 16 s on 4 vCPUs (AMD EPYC)."]}}